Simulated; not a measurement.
{"formula": "MgCd3O4", "space_group": "Pmmm", "property": "self-trapping of a carrier as a small polaron", "of": {"carrier": "hole"}, "method": {"name": "r²SCAN supercell at one k-point, searched from several distortions in PBEsol, with the carrier's self-interaction avoided by taking its energy from an orbital of the distorted, neutral cell and its forces from a run with a twentieth of it", "program": "VASP 6.6.1, with our DFT code for the permittivities", "known_error": "In 34 cases in oxides and halides, of which only three were free holes, it agreed with measurement on whether a carrier traps itself."}, "notes": ["Only a few of the crystal's bonds and sites were distorted, so a trap elsewhere isn't ruled out.", "The remaining notes are on the crystal's structure and ground state.", "The gap of an oxide of Zn, Cd, In or tetravalent Sn in r²SCAN is often half the real one."], "caution": "Some of these results are doubtful; see the notes after them.", "values": {"trapping_energy_eV": 0.0}, "structure": {"cell": {"a": 3.233, "b": 4.614, "c": 6.56}, "sites": [["Mg", "1a", 0, 0, 0], ["Cd", "1c", 0, 0, 0.5], ["Cd", "2t", 0.5, 0.5, 0.2448], ["O", "1e", 0, 0.5, 0], ["O", "1g", 0, 0.5, 0.5], ["O", "2s", 0.5, 0, 0.2247]], "relaxed_in": "r²SCAN", "starting_structure": "a calculated one from the Open Quantum Materials Database"}, "ground_state": {"method": "r²SCAN", "program": "our DFT code", "energy_above_hull_meV_per_atom": 66, "magnetic_order": "none"}, "notes_on_the_results": {"notes": ["The supercell has 80 atoms, and its images lie 10.3 Å apart. In that cell, at one mean-value k-point, away from Γ, VASP relaxed five starting distortions with PBEsol, in which none bound the hole, and then the likeliest of them with r²SCAN. In r²SCAN, at that k-point, the undistorted cell's highest filled orbital is 76% on O and 24% on Cd, counting only what lies within spheres about the atoms.", "No self-trapped hole was found. From the likeliest starting structure it spread too far to count as localised in both functionals, even when the forces that it exerts on the atoms were artificially increased. So the trapping energy is given as 0. A large polaron, wider than the cell, isn't ruled out.", "A starting distortion around a single atom was calculated for O and Cd, and for no other element. A lower state may have been missed, since the starting structures covered two of the three sites of O. The valence-band top is mixed with Cd's 4d levels, which r²SCAN puts too high. That favours a free hole, so a hole that would trap itself may have been missed.", "Another form of this crystal is 5 meV per atom lower, so this one may be unstable to a distortion that this supercell can't hold."]}, "run_times": {"this_property": ["Our DFT code, r²SCAN single point (8 atoms, 96 k-points): 7 s on 4 vCPUs (Intel Xeon).", "Our DFT code, r²SCAN DFPT Γ-point phonons, permittivity and Born charges with their ground state (8 atoms, 360 k-points, further k-points of its own for the field's response): 77 s on 16 vCPUs (Intel Xeon).", "Our DFT code, r²SCAN DFPT Γ-point phonons with their ground state (8 atoms, 1,540 k-points): 74 s on 16 vCPUs (Intel Xeon).", "pydefect, finite-size charge corrections, 5 runs: 3 to 4 s each on 4 vCPUs (AMD EPYC), summing to 17 s."]}}